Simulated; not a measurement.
{"formula": "Sc2Zn3Ge", "space_group": "Fmmm", "property": "plasma frequency and Fermi velocity", "method": {"name": "r²SCAN", "program": "The DFT code and BoltzTraP2 26.3.1", "known_error": "In our tests on 28 metals, its plasma frequencies missed the measured ones by 13% in the median and were mostly too high, most of all in the magnets Fe and FeSn, at 1.7 and 2.6 times the measured."}, "notes": ["BoltzTraP2 interpolated the bands from 485 irreducible k-points. The sums over the Fermi surface are at 300 K, without spin–orbit coupling. The plasma frequency is Drude's, unscreened. All electrons are taken to have one mean free path λ, which isn't calculated. Correlations that make electrons heavier are left out.", "These are the figures of the magnetic order that is given, and can change much with that order."], "caution": "The crystal's structure or ground state is in some doubt; see the notes after the results.", "values": {"plasma_frequency_eV": 3.43, "rms_fermi_velocity_1e5_m_per_s": 4.12, "resistivity_times_mean_free_path_1e-16_ohm_m2": 18.7, "lowest_plasma_frequency_eV": 3.22, "highest_plasma_frequency_eV": 3.76, "resistivity_times_mean_free_path_along_best_axis_1e-16_ohm_m2": 16.1, "resistivity_times_mean_free_path_along_worst_axis_1e-16_ohm_m2": 21.4, "spin_polarisation_of_current_percent": 19}, "structure": {"cell": {"a": 6.521, "b": 8.532, "c": 14.752}, "sites": [["Sc", "8f", 0.25, 0.25, 0.25], ["Sc", "8g", 0.2478, 0, 0], ["Zn", "8i", 0, 0, 0.165], ["Zn", "16m", 0, 0.2491, 0.0822], ["Ge", "8i", 0, 0, 0.3337]], "relaxed_in": "r²SCAN", "starting_structure": "a calculated one from the Alexandria database"}, "ground_state": {"method": "r²SCAN", "program": "dft", "energy_above_hull_meV_per_atom": 49, "magnetic_order": "ferromagnetic", "kind_of_order_is_decided_in_this_method": false}, "notes_on_the_results": {"notes": ["The plasma frequency is 3.76 eV along b, 3.28 along a and 3.22 along c, with a root mean square of 3.43.", "The resistivity times λ is 16.1 × 10⁻¹⁶ Ω m² along b, 19.4 along a and 21.4 along c, with a harmonic mean of 18.7.", "The mean plasma frequency is 2.64 eV for the majority spin and 2.19 eV for the minority spin, which add in squares. In these sums the two spins have 0.22 and 0.23 states per eV and atom, with root-mean-square velocities of 4.52 and 3.68 × 10⁵ m/s. With one relaxation time, the current's spin polarisation is 19%, in favour of the majority spin.", "The remaining notes are on the crystal's structure and ground state.", "The magnetic order is undecided, since the lowest states are too close to rank with confidence. DFT often gives a metal weak moments that the real one lacks, so this one's may not be real."]}, "run_times": {"this_property": ["r²SCAN single point with band energies, 5 runs (12 atoms, 504 k-points, spin-polarised): from 25 s (bands at 77 k-points) to 56 s (bands at 320 k-points) on 16 vCPUs (AMD EPYC), summing to 3.5 min.", "BoltzTraP2, band interpolation and Boltzmann transport, 3 runs (12 atoms, 12 bands): from 5 s (77 irreducible k-points) to 6 s (485 irreducible k-points) on 4 vCPUs (AMD EPYC), summing to 17 s.", "Together these used 57 vCPU-minutes."]}}